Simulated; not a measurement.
{"formula": "Tl2SiSe2S", "space_group": "C2/m", "property": "spin–orbit splittings at the band edges", "method": {"name": "r²SCAN with spin–orbit coupling", "program": "dft", "known_error": "In our tests on 11 semiconductors with no atom heavier than tellurium, r²SCAN's split-off energies were typically 5% under the measured ones (in Carrier and Wei, arXiv:cond-mat/0403409), while its gaps are usually too narrow, and its spin splittings have had only one test against measurement (Sakano et al., arXiv:1205.3005)."}, "notes": ["The bands, and so the gap, were made self-consistent with spin–orbit coupling, with no atom moved.", "The crystal has an inversion, which with time reversal keeps every level twofold, so no band's spins are split.", "Coordinates of k are in the reciprocal axes of the conventional cell.", "The remaining notes are on the crystal's structure and ground state.", "The gap in r²SCAN+rVV10 is typically 20 to 30% too narrow, by our tests.", "With spin–orbit coupling a gap in r²SCAN+rVV10 is usually too narrow, so it needn't be nearer the real one than the gap without."], "structure": {"cell": {"a": 12.594, "b": 6.688, "c": 9.357, "beta": 122.17}, "sites": [["Tl", "4i", 0.1119, 0, 0.3907], ["Tl", "4i", 0.2906, 0, 0.1683], ["Si", "4i", 0.3932, 0, 0.8279], ["Se", "4i", 0.1947, 0, 0.7661], ["Se", "4i", 0.4104, 0, 0.6023], ["S", "4g", 0, 0.2573, 0]], "relaxed_in": "r²SCAN+rVV10", "starting_structure": "a calculated one from the Open Quantum Materials Database"}, "values": {"r²SCAN_gap_without_the_coupling_eV": 1.94, "r²SCAN_gap_with_the_coupling_eV": 1.75, "valence_top_at": "near k = (0.06, 0.53, −0.01)", "conduction_bottom_at": "near k = (0.19, 0.6, 0.01)", "valence_spin_splitting_meV": 0, "valence_spin_splitting_coefficient_α_eV_Å": 0, "conduction_spin_splitting_meV": 0, "conduction_spin_splitting_coefficient_α_eV_Å": 0}, "ground_state": {"method": "r²SCAN+rVV10", "program": "dft", "energy_above_hull_meV_per_atom": 0, "magnetic_order": "none"}, "notes_on_the_results": {"notes": ["Without the coupling, neither edge is a threefold level that lies clear of the other bands, so no split-off energy is given."]}, "run_times": {"this_property": ["r²SCAN single point, 2 runs (12 atoms): 10 s (36 k-points) and 25 s (120 k-points) on 4 vCPUs (Intel Xeon).", "r²SCAN single point with band energies, 2 runs (12 atoms, 36 k-points): 10 s (bands at 76 k-points) and 10 s (bands at 52 k-points) on 16 vCPUs (Intel Xeon).", "r²SCAN single point with band energies (12 atoms, 36 k-points, bands at 44 k-points): 27 s on 4 vCPUs (Intel Xeon).", "r²SCAN+SOC single point with band energies (12 atoms, 36 k-points, with a search for the band edges over many further k-points): 34 s on 16 vCPUs (Intel Xeon).", "Together these used 19 vCPU-minutes."]}}